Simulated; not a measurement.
{"formula": "Sn3N4", "space_group": "Fd-3m", "property": "an insulator's quasiparticle gap, as photoemission measures it", "method": {"name": "a repeat of G₀W₀, starting from the crystal as relaxed in r²SCAN", "program": "VASP 6.6.1", "settings": {"start": "r²SCAN"}, "as_run": ["G₀W₀ was repeated only on a coarser k-mesh and with the smaller bases, with no estimate of the repeat's own error. The corrections for finer meshes and for the largest basis are our DFT code's in both results, and are unchecked."], "by_quantity": ["band gap, least direct gap: G₀W₀ from r²SCAN"], "the_first_calculation_in_general": "One step of many-body perturbation theory corrects a starting functional's band edges for screened exchange and correlation. Excitons, phonons and spin–orbit coupling, which usually lower absorption edges, are left out. Started from r²SCAN it averaged 0.1 eV above 24 simple solids' measured gaps, and started from HSE06 0.3, scattering by 0.2. From r²SCAN, shallow filled d levels left gaps too narrow, by 1.4 eV in CuCl and 0.5 in ZnO, probably partly because our basis is incomplete. Our DFT code calculates the quasiparticle levels. Our own scripts extrapolate them in plane waves and k-points, interpolate the corrections onto the crystal's denser bands, and for heavy atoms may estimate spin–orbit coupling from its effect in r²SCAN."}, "notes": ["VASP repeated G₀W₀ from r²SCAN on the ground state's structure, with its own PAW files, on 4 k-points. VASP also repeated the runs that extrapolate the basis, up to a cutoff of 165 eV in the screening, on a coarse mesh. The corrections for finer meshes and higher cutoffs are our DFT code's."], "caution": "Some of these results are doubtful; see the notes after them.", "values": {"band_gap_by_G₀W₀_from_r²SCAN_in_eV": 1.63, "least_direct_gap_by_G₀W₀_from_r²SCAN_in_eV": 1.63, "excess_of_the_least_direct_gap_over_the_band_gap_by_G₀W₀_from_r²SCAN_in_eV": 0}, "structure": {"origin_choice": 2, "cell": {"a": 9.037}, "sites": [["Sn", "8a", 0.125, 0.125, 0.125], ["Sn", "16d", 0.5, 0.5, 0.5], ["N", "32e", 0.259, 0.259, 0.259]], "relaxed_in": "r²SCAN", "starting_structure": "a calculated one from the Materials Project"}, "notes_on_the_results": {"notes": ["Band gap by G₀W₀: 1.63 eV with VASP's runs in place of those of our DFT code, against 1.58 from our DFT code alone.", "G₀W₀ was repeated only on a coarser k-mesh and with the smaller bases, with no estimate of the repeat's own error. The corrections for finer meshes and for the largest basis are our DFT code's in both results, and are unchecked."]}, "run_times": {"this_calculation": ["VASP, G₀W₀@r²SCAN quasiparticle energies with their ground state, 3 runs (14 atoms, 4 k-points): from 79 s (544 bands, 105 eV screening cutoff) to 4.2 min (976 bands, 165 eV screening cutoff) on 16 vCPUs (AMD EPYC), summing to 8.4 min."]}}